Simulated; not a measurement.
{"material": "amorphous SiO₂/largely crystalline HfO₂ with an oxide layer of 75% Ti and 25% Ga", "family": "dipole layers between amorphous silica and largely crystalline hafnia", "design": {"dopant": "Ga", "codopant": "Ti", "share": 75}, "added_cations_1e14_per_cm2": {"Ga": 1.81, "Ti": 5.44}, "method": "Learned potentials made this structure. NEP89 quenched the two films, and PET-MAD relaxed them, and then, with every mass set to 25 u, melted the middle of the stack at 5000 K, held it at 3200 K for 4.5 ps, cooled it to 1400 K in 9 ps and then to 100 K, and relaxed it. r²SCAN at 500 eV (PAW, Γ point, dipole correction) then relaxed it for up to 12 steps, towards 0.12 eV/Å. Atoms tagged 0 stayed where the potentials put them, and those tagged 2 moved as one body. The undoped stacks' and crystalline oxides' values were calculated beforehand in the DFT code, with the same PAW files. A threshold shift is the vacuum step of a blank, which is the same stack with a layer of HfO₂, less this stack's.", "check_against_measurements": "This method missed its check: for six elements, differences between mean shifts were 0.32 V off, where 0.25 was allowed and predicting no change gives 0.44. That supports a large change's direction, and not its size. The other quantities are unchecked. No measured shift was compared for Ga. Measured with Ti alone, in other stacks: about +0.25 V for 1 nm of its oxide (Maeng et al., Applied Physics Letters 96, 082905, 2010).", "limits": "There is no silicon channel, gate metal or fixed charge, and the layer was put at the interface by hand. The potentials have no explicit long-range electrostatics. PET-MAD's energies favour large dipoles more than r²SCAN's do, so it probably exaggerates differences between layers. The slab's free faces can set its gap. The melt's height is fixed by an assumed volume for each oxide, which the added thickness mostly repeats.", "note": "This is one small glass. Its step scatters from glass to glass by 0.6 to 1.2 V, depending on the layer, so only the mean of many is a prediction. A state's shares are as the DFT code divides it among the atoms, and another division would give other shares.", "zero_of_the_shifts": "The blank only adds HfO₂ to HfO₂, which should shift nothing, yet its vacuum step lies 0.26 ± 0.05 V from that of the stack with no layer, for an unknown cause. So the zero of these shifts is unsure by about that much, and those from the blank were mostly more negative than the measured ones.", "threshold_shift_of_all_cells_V": {"mean": 0.003, "standard_error": 0.065, "cells": 126, "mean_from_the_stack_with_no_layer": 0.259}, "r2SCAN": {"vacuum_step_hafnia_less_silica_eV": -0.667, "slab_gap_eV": 2.871, "highest_filled_state_shares": {"O": 0.93, "Si": 0.0, "Hf": 0.05, "Ti": 0.02, "Ga": 0.0}, "lowest_empty_state_shares": {"O": 0.19, "Si": 0.01, "Hf": 0.02, "Ti": 0.78, "Ga": 0.0}, "threshold_shift_V": -0.332, "largest_force_left_eV_per_angstrom": 0.11, "dopants": {"Ga": {"effective_coordination_number": 3.83, "oxygen_bond_angstrom": 1.85, "share_of_its_oxygens_on_Si": 0.0, "share_of_its_oxygens_on_Hf": 0.57}, "Ti": {"effective_coordination_number": 4.17, "oxygen_bond_angstrom": 1.865, "share_of_its_oxygens_on_Si": 0.05, "share_of_its_oxygens_on_Hf": 0.73}}, "Si_O_Si_bridges": 46, "oxygens_on_one_Si": 4, "O_O_bonds": 0}, "structure_from_the_learned_potentials": {"cell_angstrom": [10.5, 10.5, 29.0], "elements": "O O Si Si Si Si O Si O O O Si O O O O O O O O Si Si Si Si O O O O O O O Si O O O O O O Si O Si O O O Si Si Si Si O O Si Si Si O O O Si O O O O O O Si Si Si O O O O O O Hf O O O Hf O Hf O O Hf Hf O Hf O O O O Hf O Hf Hf O O O O O O O O O O O O O O O O Hf O O Hf Hf O Hf O O O O Hf Hf Hf O Hf Hf Hf Hf O O O O O O Hf O O O O Hf Hf O O Hf Ti Ti O O Ti O Ti O Ti O O O O Ti O O O Ga O O O Ga O", "tags": "01000011111001110101001001000010001001101101101111101111101100010011000011211122222122212221112211222121211111121222211212121221121122211211212111111111111111111111111", "positions_angstrom": [[1.488, 1.186, 6.991], [3.59, 1.44, 9.91], [5.208, 3.607, 6.336], [2.001, 6.512, 8.556], [0.108, 1.765, 7.686], [2.524, 10.424, 6.766], [0.174, 3.45, 11.217], [7.9, 0.826, 12.071], [3.342, 3.248, 11.686], [4.18, 0.852, 12.441], [6.857, 2.094, 11.855], [10.142, 4.735, 7.986], [2.964, 9.984, 8.284], [6.646, 7.948, 10.249], [4.83, 9.7, 10.285], [4.794, 7.585, 15.826], [0.076, 7.246, 5.192], [8.881, 7.764, 12.822], [6.92, 10.474, 6.204], [6.205, 8.435, 12.648], [5.449, 0.636, 6.538], [6.545, 5.991, 6.477], [4.02, 4.678, 11.54], [3.738, 6.014, 6.2], [5.057, 3.62, 7.952], [6.641, 3.81, 9.927], [7.717, 6.801, 5.721], [5.443, 2.107, 5.859], [2.614, 6.814, 5.368], [1.752, 9.341, 5.834], [2.242, 7.208, 9.942], [5.653, 4.68, 9.015], [9.348, 0.839, 7.177], [1.266, 7.563, 7.56], [7.583, 10.25, 10.908], [9.539, 5.99, 7.165], [3.376, 6.123, 7.785], [3.964, 7.903, 11.726], [9.57, 4.569, 10.879], [9.103, 8.836, 6.307], [5.397, 8.503, 11.215], [0.154, 1.624, 9.326], [10.342, 3.314, 7.206], [9.453, 1.231, 11.787], [6.844, 3.666, 11.502], [9.23, 7.217, 6.121], [3.184, 1.648, 11.467], [7.394, 7.733, 13.505], [4.488, 5.177, 10.053], [9.204, 4.484, 9.298], [0.216, 1.851, 10.952], [4.172, 0.146, 9.163], [2.513, 7.208, 11.524], [8.26, 4.347, 11.832], [10.146, 6.004, 11.255], [1.098, 7.862, 12.101], [10.015, 7.552, 11.667], [7.96, 9.428, 8.401], [1.595, 1.278, 11.582], [9.382, 8.372, 10.39], [6.523, 4.466, 5.91], [3.907, 4.44, 5.772], [3.986, 0.092, 6.018], [7.912, 8.98, 9.951], [1.427, 7.761, 5.944], [8.323, 10.082, 6.975], [4.17, 5.148, 14.43], [0.727, 3.826, 15.421], [5.176, 6.732, 6.01], [1.083, 5.178, 8.596], [6.45, 5.825, 8.128], [5.37, 0.556, 8.157], [7.605, 7.14, 19.658], [2.219, 5.743, 20.166], [7.508, 4.325, 21.986], [0.635, 5.771, 18.053], [4.212, 7.461, 19.681], [9.285, 5.746, 20.207], [7.508, 8.106, 23.365], [0.513, 6.86, 21.783], [4.008, 4.331, 21.995], [5.758, 5.442, 22.269], [4.006, 8.109, 23.37], [9.371, 8.21, 19.617], [5.758, 0.198, 22.277], [0.508, 4.33, 21.995], [9.258, 1.56, 23.758], [9.462, 9.438, 16.321], [2.257, 1.565, 23.765], [4.008, 2.861, 23.389], [5.758, 1.562, 23.755], [7.574, 6.728, 16.305], [5.744, 4.578, 18.358], [3.213, 0.779, 17.787], [2.258, 9.258, 23.802], [2.258, 4.01, 23.808], [2.043, 6.522, 15.703], [5.573, 4.476, 12.251], [9.254, 4.006, 23.807], [0.511, 9.584, 21.985], [4.0, 1.612, 21.802], [2.432, 8.298, 20.028], [2.256, 6.815, 23.748], [5.65, 0.042, 15.618], [7.506, 1.608, 21.8], [9.16, 3.547, 17.008], [7.389, 0.338, 13.532], [6.387, 3.021, 14.382], [2.646, 9.446, 15.944], [7.838, 10.397, 15.674], [7.822, 0.329, 17.773], [3.996, 6.86, 21.784], [5.314, 1.342, 14.031], [0.51, 8.108, 23.37], [5.76, 9.253, 23.797], [2.258, 0.203, 22.283], [7.508, 9.58, 21.979], [0.748, 9.088, 18.199], [8.989, 1.458, 15.228], [4.006, 9.585, 21.985], [0.302, 1.571, 19.725], [0.508, 2.86, 23.39], [3.959, 1.393, 19.556], [9.259, 6.81, 23.737], [9.517, 4.423, 18.725], [9.258, 5.441, 22.269], [2.258, 5.448, 22.274], [0.771, 7.391, 19.654], [5.717, 0.588, 20.096], [5.761, 4.007, 23.808], [6.535, 2.831, 18.594], [2.156, 0.758, 20.164], [5.756, 6.813, 23.736], [0.51, 1.612, 21.802], [7.508, 2.858, 23.386], [0.913, 3.318, 18.893], [9.251, 0.267, 20.077], [9.257, 9.251, 23.795], [6.029, 5.173, 16.316], [7.508, 1.386, 19.51], [9.259, 0.197, 22.278], [5.786, 5.614, 20.065], [7.506, 6.854, 21.781], [2.451, 4.567, 18.603], [9.349, 9.514, 18.109], [10.156, 2.261, 16.238], [2.873, 5.702, 12.048], [7.039, 6.214, 14.047], [1.727, 10.476, 17.092], [10.468, 0.966, 17.799], [5.891, 4.722, 14.45], [7.487, 8.433, 14.97], [4.39, 9.253, 16.463], [9.345, 6.222, 15.865], [7.647, 5.55, 18.217], [4.027, 6.024, 18.1], [5.994, 8.2, 20.04], [3.711, 6.059, 15.997], [3.981, 3.363, 19.187], [3.8, 2.25, 14.715], [4.35, 8.851, 18.149], [0.508, 5.594, 16.057], [1.392, 1.42, 15.873], [3.088, 4.216, 16.701], [9.073, 2.801, 19.799], [2.406, 2.962, 15.518], [7.72, 8.097, 17.747]]}, "structure_after_r2SCAN": {"cell_angstrom": [10.5, 10.5, 29.0], "elements": "O O Si Si Si Si O Si O O O Si O O O O O O O O Si Si Si Si O O O O O O O Si O O O O O O Si O Si O O O Si Si Si Si O O Si Si Si O O O Si O O O O O O Si Si Si O O O O O O Hf O O O Hf O Hf O O Hf Hf O Hf O O O O Hf O Hf Hf O O O O O O O O O O O O O O O O Hf O O Hf Hf O Hf O O O O Hf Hf Hf O Hf Hf Hf Hf O O O O O O Hf O O O O Hf Hf O O Hf Ti Ti O O Ti O Ti O Ti O O O O Ti O O O Ga O O O Ga O", "tags": "01000011111001110101001001000010001001101101101111101111101100010011000011211122222122212221112211222121211111121222211212121221121122211211212111111111111111111111111", "positions_angstrom": [[1.488, 1.186, 6.991], [3.627, 1.433, 9.946], [5.208, 3.607, 6.336], [2.001, 6.512, 8.556], [0.108, 1.765, 7.686], [2.524, 10.424, 6.766], [0.266, 3.575, 11.174], [7.987, 0.959, 12.031], [3.422, 3.318, 11.646], [4.248, 1.003, 12.55], [6.848, 2.176, 11.857], [10.142, 4.735, 7.986], [2.964, 9.984, 8.284], [6.727, 8.015, 10.312], [4.85, 9.72, 10.286], [5.092, 7.968, 15.748], [0.076, 7.246, 5.192], [8.969, 7.978, 12.766], [6.92, 10.474, 6.204], [6.265, 8.668, 12.67], [5.449, 0.636, 6.538], [6.545, 5.991, 6.477], [4.066, 4.758, 11.53], [3.738, 6.014, 6.2], [5.057, 3.62, 7.952], [6.657, 3.843, 9.934], [7.717, 6.801, 5.721], [5.443, 2.107, 5.859], [2.614, 6.814, 5.368], [1.752, 9.341, 5.834], [2.279, 7.223, 9.931], [5.653, 4.68, 9.015], [9.348, 0.839, 7.177], [1.266, 7.563, 7.56], [7.66, 10.36, 10.889], [9.539, 5.99, 7.165], [3.376, 6.123, 7.785], [4.048, 7.902, 11.724], [9.616, 4.661, 10.87], [9.103, 8.836, 6.307], [5.458, 8.576, 11.244], [0.212, 1.677, 9.318], [10.342, 3.314, 7.206], [9.509, 1.397, 11.723], [6.878, 3.764, 11.515], [9.23, 7.217, 6.121], [3.258, 1.715, 11.503], [7.508, 8.013, 13.497], [4.504, 5.23, 10.031], [9.208, 4.528, 9.302], [0.306, 1.972, 10.929], [4.172, 0.146, 9.163], [2.571, 7.255, 11.512], [8.313, 4.408, 11.819], [10.156, 6.116, 11.233], [1.17, 7.947, 12.071], [10.088, 7.673, 11.626], [7.96, 9.428, 8.401], [1.654, 1.381, 11.604], [9.469, 8.481, 10.337], [6.523, 4.466, 5.91], [3.907, 4.44, 5.772], [3.986, 0.092, 6.018], [7.97, 9.056, 9.965], [1.427, 7.761, 5.944], [8.323, 10.082, 6.975], [4.356, 5.602, 14.339], [1.012, 4.346, 15.354], [5.176, 6.732, 6.01], [1.083, 5.178, 8.596], [6.45, 5.825, 8.128], [5.37, 0.556, 8.157], [7.747, 7.707, 19.54], [2.462, 6.369, 20.094], [7.785, 4.979, 21.928], [0.877, 6.368, 17.949], [4.434, 8.04, 19.639], [9.589, 6.378, 20.105], [7.786, 8.76, 23.307], [0.79, 7.513, 21.725], [4.285, 4.984, 21.937], [6.036, 6.095, 22.211], [4.283, 8.762, 23.313], [9.566, 8.802, 19.352], [6.036, 0.851, 22.22], [0.785, 4.983, 21.937], [9.535, 2.214, 23.7], [9.627, 9.716, 16.42], [2.534, 2.218, 23.707], [4.285, 3.514, 23.331], [6.035, 2.216, 23.697], [7.664, 7.063, 16.252], [5.874, 5.087, 18.358], [3.614, 1.478, 17.754], [2.535, 9.911, 23.744], [2.535, 4.663, 23.75], [2.268, 7.017, 15.594], [5.619, 4.605, 12.23], [9.532, 4.659, 23.749], [0.788, 10.237, 21.927], [4.278, 2.265, 21.744], [2.658, 8.884, 20.021], [2.534, 7.468, 23.69], [5.947, 0.498, 15.603], [7.784, 2.261, 21.742], [9.449, 3.941, 16.942], [7.598, 0.556, 13.536], [6.729, 3.335, 14.252], [3.062, 10.061, 15.868], [8.105, 10.74, 15.684], [8.14, 0.853, 17.741], [4.273, 7.513, 21.727], [5.552, 1.689, 13.975], [0.787, 8.761, 23.312], [6.037, 9.907, 23.739], [2.535, 0.857, 22.225], [7.785, 10.234, 21.921], [1.163, 9.702, 18.142], [9.327, 1.742, 15.207], [4.284, 10.238, 21.927], [0.609, 2.224, 19.685], [0.785, 3.514, 23.332], [4.322, 2.086, 19.527], [9.536, 7.464, 23.679], [9.716, 5.028, 18.605], [9.535, 6.094, 22.211], [2.535, 6.101, 22.216], [1.012, 7.964, 19.611], [6.007, 1.133, 20.085], [6.038, 4.66, 23.75], [6.51, 3.251, 18.616], [2.468, 1.441, 20.091], [6.033, 7.466, 23.678], [0.787, 2.266, 21.744], [7.785, 3.512, 23.328], [1.137, 3.945, 18.838], [9.574, 0.892, 20.029], [9.534, 9.904, 23.737], [6.181, 5.471, 16.276], [7.768, 1.937, 19.44], [9.537, 0.851, 22.22], [6.033, 6.229, 19.998], [7.784, 7.507, 21.723], [2.643, 5.203, 18.515], [9.835, 10.211, 18.114], [10.456, 2.725, 16.135], [2.884, 5.744, 12.037], [7.158, 6.488, 14.023], [2.199, 11.082, 17.088], [10.848, 1.513, 17.751], [6.047, 4.98, 14.442], [7.695, 8.759, 14.918], [4.752, 9.647, 16.394], [9.504, 6.621, 15.902], [7.844, 5.929, 18.182], [4.257, 6.58, 18.024], [6.195, 8.792, 20.049], [3.934, 6.512, 15.896], [4.141, 4.058, 19.244], [4.174, 2.856, 14.621], [4.538, 9.408, 18.09], [0.716, 6.124, 15.956], [1.761, 1.967, 15.832], [3.383, 4.712, 16.665], [9.268, 3.403, 19.662], [2.722, 3.51, 15.424], [7.421, 8.399, 17.637]]}, "run_times": ["melt and quench of 2 cells with the learned potential PET-MAD, 64 runs (167 atoms): 2,525 to 5,817 s each on 4 vCPUs (AMD EPYC, Intel Xeon).", "r²SCAN relaxation, 128 runs (167 atoms): 104 to 1,191 s each on 16 vCPUs (AMD EPYC, Intel Xeon).", "HSE06 single point, 4 runs (167 atoms): 773 to 1,158 s each on 16 vCPUs (Intel Xeon)."]}